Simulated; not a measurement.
{"formula": "PdVF6", "space_group": "P-1", "property": "surface energy and band edges", "of": {"face": "(1 0 0)", "termination": "F, with 2 F at 1.16 Å beneath it as cut"}, "method": {"name": "r²SCAN+U (U = 1 eV on V) on a slab", "program": "dft"}, "notes": ["The cut breaks 7.2 Pd–F (2.18 Å) bonds per nm², for the two new faces together.", "In the slab, the orbitals that have a U started from the crystal's own filling. The free atoms were slightly shaken. The outer ions' other fillings weren't searched, and one may lie lower.", "The slab is bare and stoichiometric. A learned potential (PET-OMat) chose its cut and starting positions, from which r²SCAN+U relaxed it.", "The remaining notes are on the crystal's structure and ground state.", "r²SCAN+U can choose the wrong magnetic order, or give one to a crystal that really has none.", "With a U, an order of the d orbitals can distort a crystal far more than it really does."], "caution": "Some of these results are doubtful; see the notes after them.", "structure": {"cell": {"a": 5.038, "b": 5.049, "c": 5.471, "alpha": 90.14, "beta": 116.81, "gamma": 119.74}, "sites": [["Pd", "1a", 0, 0, 0], ["V", "1g", 0, 0.5, 0.5], ["F", "2i", 0.1359, 0.7163, 0.26], ["F", "2i", 0.1438, 0.8756, 0.722], ["F", "2i", 0.4507, 0.5904, 0.7324]], "relaxed_in": "r²SCAN+U (U = 1 eV on V)", "starting_structure": "a calculated one from the Open Quantum Materials Database", "slab": {"atoms": 32, "thickness_A": 14.9, "surface_cell": {"a": 5.05, "b": 5.47, "gamma": 90.1}}}, "values": {"surface_energy_J_per_m2": null, "ionisation_energy_eV": null, "electron_affinity_eV": null}, "ground_state": {"method": "r²SCAN+U", "program": "dft", "energy_above_hull_meV_per_atom": 0, "magnetic_order": "antiferromagnetic"}, "notes_on_the_results": {"notes": ["The slab, or the cell that it's set against, may not have kept the crystal's state of spins and orbitals, since the slab has under a quarter of that cell's gap. So its figures are unreliable, and none is given as a value.", "The remaining notes are on the crystal's structure and ground state.", "The crystal's relaxation began in space group R-3 with 8 atoms in the primitive cell, and didn't keep that symmetry.", "Against the structure on which the magnetic orders were first compared, the lowest one's relaxation strains the crystal by up to 1.7% and shifts atoms by up to 0.08 Å.", "The crystal has moments on Pd, which has no U, and in our tests on such compounds the gap in r²SCAN+U was typically a third of HSE06's."], "on_the_method": {"known_error": "None applies, since it gives no value."}}, "run_times": {"this_property": ["The learned potential PET-OMat, first guess at the structure, which DFT may not use (16 atoms): 8 s on 4 vCPUs (AMD EPYC).", "The learned potential PET-OMat, screening and relaxations of candidate slabs, 4 runs: from 52 s (at most 96 atoms, 1 face) to 5.0 min (at most 96 atoms, 13 faces) on 16 vCPUs, summing to 12 min.", "r²SCAN+U relaxation in a fixed cell, 6 runs (spin-polarised): from 16 s (16 atoms, 63 k-points, 6 steps) to 2.8 min (48 atoms, 9 k-points, cell with vacuum, 11 steps) on 16 vCPUs, summing to 7.2 min.", "r²SCAN+U single point, 8 runs (spin-polarised): from 5 s (16 atoms, 4×4×4 k-mesh) to 93 s (48 atoms, 9 k-points, cell with vacuum) on 16 vCPUs, summing to 3.9 min.", "r²SCAN+U single point with band energies (16 atoms, 32 k-points, bands at 1 k-point, spin-polarised): 22 s on 4 vCPUs (Intel Xeon).", "HSE06 single point with band energies (16 atoms, 32 k-points, bands at 1 k-point, spin-polarised): 43 s on 16 vCPUs (AMD EPYC).", "Together these used 6.3 vCPU-hours.", "These runs were for 3 cuts of its faces together."]}}